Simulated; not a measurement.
{"material": "Li(110) on Hf-ended HfB₂(0001) (aluminium diboride structure)", "family": "metal films on borides", "design": {"metal": "Li(110)", "substrate": "HfB2(0001):Hf"}, "interface": "Li(110) on Hf-ended HfB₂(0001) (aluminium diboride structure)", "metal_structure": "bcc", "model": "A clean film on a clean face, at 0 K. It is strained to a common cell with at least six of its atoms to a layer, and never to a smaller one or a multiple of that, even where the two lattices match, so it usually meets the face at many different sites. The work of adhesion is the work to part them, or twice the metal's surface energy if that is less. The contact angle follows from it by the Young–Dupré equation.", "method": "r²SCAN+rVV10 with PAW at 450 eV, in the DFT code. The learned potential PET-MAD searched for the face's reconstruction and the film's placing, and DFT relaxed the lowest that it found, with the ceramic's lower half held and the film's outer layers rigid. There is no dipole correction. Each material's crystal and surface energy, and an insulator's band edges, were calculated once beforehand, and aren't among this design's timed runs.", "check_against_measurements": {"summary": "The work of adhesion was compared with published wetting, mostly read at second hand (Samsonov 1973, Passerone 2006 and 2007, and others). Nearly all is of liquid drops, whose works were divided by 0.78, the median ratio of the liquids' measured tensions to the calculated surface energies. On 18 pairs, changes were 1.21 J/m² off, against 1.36 for predicting none. All 18 were calculated to wet fully, though 13 were measured at over 90°, perhaps on oxidised faces. Each value is then twice the metal's surface energy, whatever the substrate. With one disputed pair, Cu on TiB₂, the method is no better than predicting no change. The height is unchecked. Those pairs are all on TiB₂, ZrB₂ and HfB₂, so the other borides are unchecked, as are films of Sb, Bi and compounds.", "properties": {"work of adhesion": {"bar": "missed, with an error in a change of 1.21 J/m² where at most 0.45 was allowed, and 55% of signs right where 80% were needed", "least_change_taken_as_resolved": "1.3 J/m²"}}}, "caution": "Some of these results are doubtful; see the notes after them.", "work_of_adhesion_J_per_m2": 1.1, "work_to_part_J_per_m2": 2.18, "work_to_part_before_sides_relax_J_per_m2": 2.26, "work_to_part_by_PET_MAD_J_per_m2": 2.35, "given_back_as_sides_relax_J_per_m2": {"film": 0.07, "ceramic": 0.0}, "contact_angle_degrees": 0, "metal_surface_energy_J_per_m2": 0.55, "ceramic_surface_energy_mean_of_both_faces_J_per_m2": 4.41, "first_layer_above_highest_ceramic_atom_angstrom": 2.61, "first_layer_to_nearest_ceramic_atom": {"Li–Hf": {"least_angstrom": 3.13, "mean_angstrom": 3.16, "film_atoms": 10, "film_atoms_near_the_least": 10, "near_means_within_angstrom": 0.35}, "Li–B": {"least_angstrom": 4.27, "mean_angstrom": 4.3, "film_atoms": 10, "film_atoms_near_the_least": 10, "near_means_within_angstrom": 0.35}}, "in_the_top_angstrom_of_a_cell_of_the_bare_face": "1 Hf", "area_angstrom2": 85.0, "film_principal_strains": [0.0451, -0.0473], "angle_as_laid_between_film_shortest_in_plane_bond_and_face_shortest_repeat_degrees": 15.3, "k_mesh": [3, 3, 1], "structure_relaxed_by_PET_MAD": {"cell_angstrom": [[6.265, 5.425, 0.0], [-9.397, 5.425, 0.0], [0.0, 0.0, 29.772]], "elements": ["Hf", "Hf", "Hf", "Hf", "Hf", "Hf", "Hf", "Hf", "Hf", "Hf", "B", "B", "B", "B", "B", "B", "B", "B", "B", "B", "B", "B", "B", "B", "B", "B", "B", "B", "B", "B", "Hf", "Hf", "Hf", "Hf", "Hf", "Hf", "Hf", "Hf", "Hf", "Hf", "B", "B", "B", "B", "B", "B", "B", "B", "B", "B", "B", "B", "B", "B", "B", "B", "B", "B", "B", "B", "Hf", "Hf", "Hf", "Hf", "Hf", "Hf", "Hf", "Hf", "Hf", "Hf", "B", "B", "B", "B", "B", "B", "B", "B", "B", "B", "B", "B", "B", "B", "B", "B", "B", "B", "B", "B", "Li", "Li", "Li", "Li", "Li", "Li", "Li", "Li", "Li", "Li", "Li", "Li", "Li", "Li", "Li", "Li", "Li", "Li", "Li", "Li", "Li", "Li", "Li", "Li", "Li", "Li", "Li", "Li", "Li", "Li", "Li", "Li", "Li", "Li", "Li", "Li", "Li", "Li", "Li", "Li"], "positions_angstrom": [[-6.262, 5.427, 14.067], [-4.695, 8.142, 14.063], [-4.697, 2.708, 14.068], [-3.132, 5.425, 14.069], [-1.567, 8.142, 14.069], [-1.565, 2.714, 14.065], [-0.001, 5.424, 14.068], [-9.395, 5.432, 14.063], [1.569, 2.715, 14.064], [3.136, 5.424, 14.062], [-6.265, 3.618, 12.363], [-4.698, 6.33, 12.362], [1.565, 6.33, 12.361], [-3.133, 3.618, 12.362], [-1.567, 6.331, 12.363], [-1.566, 0.906, 12.359], [-0.0, 3.618, 12.361], [-3.132, 9.045, 12.36], [-7.83, 6.331, 12.36], [3.132, 3.618, 12.359], [-4.7, 4.521, 12.361], [-3.133, 7.234, 12.36], [3.131, 7.234, 12.359], [-1.568, 4.522, 12.361], [-0.001, 7.234, 12.361], [-0.0, 1.81, 12.358], [1.565, 4.522, 12.358], [-1.567, 9.948, 12.359], [-6.265, 7.234, 12.358], [4.699, 4.522, 12.357], [-6.265, 5.427, 10.623], [-4.698, 8.139, 10.622], [-4.7, 2.714, 10.623], [-3.134, 5.427, 10.623], [-1.567, 8.14, 10.623], [-1.567, 2.715, 10.622], [-0.001, 5.427, 10.623], [-0.001, 0.002, 10.622], [1.565, 2.715, 10.622], [3.131, 5.427, 10.622], [-6.265, 3.617, 8.891], [-4.698, 6.33, 8.891], [1.566, 6.33, 8.891], [-3.132, 3.617, 8.891], [-1.566, 6.33, 8.891], [-1.566, 0.904, 8.891], [-0.0, 3.617, 8.891], [-3.132, 9.042, 8.891], [-7.831, 6.33, 8.891], [3.132, 3.617, 8.891], [-4.698, 4.521, 8.891], [-3.132, 7.234, 8.891], [-3.132, 1.808, 8.891], [-1.566, 4.521, 8.891], [0.0, 7.234, 8.891], [0.0, 1.808, 8.891], [1.566, 4.521, 8.891], [-7.831, 4.521, 8.891], [-6.265, 7.234, 8.891], [4.698, 4.521, 8.891], [-6.265, 5.425, 7.114], [-4.698, 8.138, 7.114], [-4.698, 2.713, 7.114], [-3.132, 5.425, 7.114], [-1.566, 8.138, 7.114], [-1.566, 2.713, 7.114], [-0.0, 5.425, 7.114], [0.0, 0.0, 7.114], [1.566, 2.713, 7.114], [3.132, 5.425, 7.114], [-6.264, 3.617, 5.5], [-4.698, 6.33, 5.5], [1.567, 6.33, 5.5], [-3.132, 3.617, 5.5], [-1.566, 6.33, 5.5], [-1.566, 0.905, 5.5], [0.001, 3.617, 5.5], [-3.132, 9.043, 5.5], [-7.83, 6.33, 5.5], [3.133, 3.617, 5.5], [-4.699, 4.521, 5.5], [-3.133, 7.233, 5.5], [3.132, 7.233, 5.5], [-1.567, 4.521, 5.5], [-0.001, 7.233, 5.5], [-0.001, 1.808, 5.5], [1.566, 4.521, 5.5], [-1.567, 9.946, 5.5], [-6.265, 7.233, 5.5], [4.698, 4.521, 5.5], [-0.114, 7.22, 16.654], [1.556, 4.568, 16.648], [3.116, 1.806, 16.62], [-3.194, 7.152, 16.661], [-1.633, 4.491, 16.676], [-0.022, 1.886, 16.667], [-7.912, 4.552, 16.643], [-4.809, 4.406, 16.65], [3.11, 7.176, 16.664], [-4.678, 9.931, 16.664], [-0.731, 9.276, 19.321], [1.388, 7.115, 19.295], [3.451, 4.934, 19.326], [-3.65, 8.279, 19.329], [-1.422, 6.093, 19.304], [0.643, 3.827, 19.323], [-6.508, 7.103, 19.378], [-4.186, 5.029, 19.34], [-2.106, 2.78, 19.318], [0.062, 0.55, 19.324], [-0.565, 7.558, 21.815], [1.627, 5.388, 21.815], [3.82, 3.217, 21.815], [-3.384, 6.473, 21.815], [-1.192, 4.302, 21.815], [1.001, 2.132, 21.815], [-6.204, 5.388, 21.815], [-4.011, 3.217, 21.815], [4.446, 6.473, 21.815], [-2.758, 9.728, 21.815], [-0.252, 9.185, 24.272], [1.94, 7.015, 24.272], [4.133, 4.845, 24.272], [-3.071, 8.1, 24.272], [-0.879, 5.93, 24.272], [1.314, 3.76, 24.272], [-5.89, 7.015, 24.272], [-3.698, 4.845, 24.272], [-1.505, 2.675, 24.272], [0.688, 0.505, 24.272]]}, "structure_relaxed_by_DFT": {"cell_angstrom": [[6.265, 5.425, 0.0], [-9.397, 5.425, 0.0], [0.0, 0.0, 29.772]], "elements": ["Hf", "Hf", "Hf", "Hf", "Hf", "Hf", "Hf", "Hf", "Hf", "Hf", "B", "B", "B", "B", "B", "B", "B", "B", "B", "B", "B", "B", "B", "B", "B", "B", "B", "B", "B", "B", "Hf", "Hf", "Hf", "Hf", "Hf", "Hf", "Hf", "Hf", "Hf", "Hf", "B", "B", "B", "B", "B", "B", "B", "B", "B", "B", "B", "B", "B", "B", "B", "B", "B", "B", "B", "B", "Hf", "Hf", "Hf", "Hf", "Hf", "Hf", "Hf", "Hf", "Hf", "Hf", "B", "B", "B", "B", "B", "B", "B", "B", "B", "B", "B", "B", "B", "B", "B", "B", "B", "B", "B", "B", "Li", "Li", "Li", "Li", "Li", "Li", "Li", "Li", "Li", "Li", "Li", "Li", "Li", "Li", "Li", "Li", "Li", "Li", "Li", "Li", "Li", "Li", "Li", "Li", "Li", "Li", "Li", "Li", "Li", "Li", "Li", "Li", "Li", "Li", "Li", "Li", "Li", "Li", "Li", "Li"], "positions_angstrom": [[-6.268, 5.424, 14.048], [-4.699, 8.137, 14.047], [-4.702, 2.706, 14.049], [-3.137, 5.422, 14.052], [-1.57, 8.139, 14.052], [-1.57, 2.71, 14.05], [-0.005, 5.422, 14.053], [-9.399, 5.428, 14.048], [1.564, 2.712, 14.049], [3.131, 5.421, 14.047], [-6.267, 3.615, 12.375], [-4.7, 6.328, 12.374], [1.564, 6.327, 12.374], [-3.135, 3.615, 12.374], [-1.569, 6.328, 12.375], [-1.568, 0.903, 12.373], [-0.002, 3.616, 12.374], [-3.134, 9.041, 12.373], [-7.832, 6.329, 12.373], [3.131, 3.616, 12.373], [-4.701, 4.519, 12.372], [-3.134, 7.232, 12.372], [3.13, 7.232, 12.372], [-1.569, 4.52, 12.373], [-0.003, 7.232, 12.373], [-0.002, 1.808, 12.371], [1.563, 4.52, 12.372], [-1.568, 9.945, 12.372], [-6.266, 7.232, 12.371], [4.697, 4.52, 12.371], [-6.266, 5.424, 10.642], [-4.699, 8.137, 10.641], [-4.7, 2.712, 10.642], [-3.133, 5.424, 10.642], [-1.567, 8.137, 10.642], [-1.567, 2.712, 10.642], [-0.001, 5.425, 10.642], [-0.001, -0.0, 10.641], [1.565, 2.712, 10.642], [3.131, 5.425, 10.642], [-6.265, 3.617, 8.891], [-4.698, 6.33, 8.891], [1.566, 6.33, 8.891], [-3.132, 3.617, 8.891], [-1.566, 6.33, 8.891], [-1.566, 0.904, 8.891], [0.0, 3.617, 8.891], [-3.132, 9.042, 8.891], [-7.831, 6.33, 8.891], [3.132, 3.617, 8.891], [-4.698, 4.521, 8.891], [-3.132, 7.234, 8.891], [-3.132, 1.808, 8.891], [-1.566, 4.521, 8.891], [0.0, 7.234, 8.891], [0.0, 1.808, 8.891], [1.566, 4.521, 8.891], [-7.831, 4.521, 8.891], [-6.265, 7.234, 8.891], [4.698, 4.521, 8.891], [-6.265, 5.425, 7.114], [-4.698, 8.138, 7.114], [-4.698, 2.713, 7.114], [-3.132, 5.425, 7.114], [-1.566, 8.138, 7.114], [-1.566, 2.713, 7.114], [0.0, 5.425, 7.114], [0.0, 0.0, 7.114], [1.566, 2.713, 7.114], [3.132, 5.425, 7.114], [-6.264, 3.617, 5.5], [-4.698, 6.33, 5.5], [1.567, 6.33, 5.5], [-3.132, 3.617, 5.5], [-1.566, 6.33, 5.5], [-1.566, 0.905, 5.5], [0.001, 3.617, 5.5], [-3.132, 9.043, 5.5], [-7.83, 6.33, 5.5], [3.133, 3.617, 5.5], [-4.699, 4.521, 5.5], [-3.133, 7.233, 5.5], [3.132, 7.233, 5.5], [-1.567, 4.521, 5.5], [-0.001, 7.233, 5.5], [-0.001, 1.808, 5.5], [1.566, 4.521, 5.5], [-1.567, 9.946, 5.5], [-6.265, 7.233, 5.5], [4.698, 4.521, 5.5], [-0.041, 7.232, 16.669], [1.589, 4.572, 16.665], [3.173, 1.836, 16.639], [-3.111, 7.172, 16.672], [-1.579, 4.492, 16.689], [0.025, 1.873, 16.681], [-7.866, 4.561, 16.664], [-4.743, 4.451, 16.653], [3.145, 7.193, 16.67], [-4.643, 9.941, 16.668], [-0.741, 9.246, 19.343], [1.416, 7.112, 19.323], [3.479, 4.922, 19.33], [-3.667, 8.243, 19.342], [-1.406, 6.07, 19.323], [0.679, 3.81, 19.345], [-6.513, 7.072, 19.414], [-4.185, 5.007, 19.379], [-2.067, 2.76, 19.332], [0.082, 0.518, 19.328], [-0.572, 7.57, 21.832], [1.621, 5.4, 21.832], [3.814, 3.23, 21.832], [-3.391, 6.485, 21.832], [-1.198, 4.315, 21.832], [0.994, 2.145, 21.832], [-6.21, 5.4, 21.832], [-4.017, 3.23, 21.832], [4.44, 6.485, 21.832], [-2.764, 9.74, 21.832], [-0.259, 9.198, 24.289], [1.934, 7.028, 24.289], [4.127, 4.858, 24.289], [-3.078, 8.113, 24.289], [-0.885, 5.943, 24.289], [1.308, 3.773, 24.289], [-5.897, 7.028, 24.289], [-3.704, 4.858, 24.289], [-1.512, 2.688, 24.289], [0.681, 0.517, 24.289]]}, "work_of_adhesion_is_capped": "The calculated work to part is larger than the metal's own work of cohesion, so the work of adhesion is the latter. The work to part is the interface's, and a margin of under about 0.1 J/m² doesn't settle which would break first.", "notes_on_the_results": {"warnings": ["The first layer's atoms have moved sideways against one another by 1.1 Å in rms, so that layer has turned or rearranged under the rest of the film, and the results are for that structure. In PET-MAD this placing takes 2.35 J/m² to part, against a median of 2.27 for all 16.", "Relaxed from where they part, the two sides would give 2.24 J/m². The work to part is less, since a side lies lower when it's relaxed as it was first made."]}, "run_times": ["search of a film's placings with PET-MAD (130 atoms): 68 s on 16 vCPUs (AMD EPYC).", "r²SCAN+rVV10 relaxation of a slab, 5 runs (40 to 130 atoms): 34 to 222 s each on 16 vCPUs (Intel Xeon)."]}